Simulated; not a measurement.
{"series": "Al(N(CH3)2)2(CH3O)* → Al(N(CH3)2)2* + CH3O*, on the clean faces of conductors", "what_changes": "the face", "about": "These values are gathered from the members' own records, and the series may have further members that aren't given here. A pair of members is compared in the methods that have both. The methods disagree on it if two put it in opposite orders, each by more than any stated margin, and it's otherwise too close to tell if one is within that margin. Signs are counted likewise. A percentage is null where the mean size is within the margin. Agreement between methods doesn't show that they're right.", "quantities": [{"quantity": "the reaction's energy, in eV", "methods_and_checks": ["Plane-wave PAW DFT. rev-vdW-DF2 made the structures and vibrations, from starts that learned potentials proposed, and r²SCAN+rVV10, optB88-vdW and RPBE are single points on those structures. optB88-vdW is close kin to rev-vdW-DF2, so their agreement shows little, and RPBE has no dispersion, so it binds large fragments too weakly. A star marks what is adsorbed. Each fragment is alone in its cell on a clean face, where a film that grows is crowded and rough. Energies are electronic, with no zero-point energy unless they say so. Against 9 binding energies of H, O and small molecules on Ru, Rh and Ir, derived from measurements, the mean absolute error was 0.33 eV (29% of the mean size) in rev-vdW-DF2, 0.49 (43%) in r²SCAN+rVV10, 0.33 (29%) in optB88-vdW and 0.29 (25%) in RPBE. In rev-vdW-DF2, all of them were too strong. RPBE's error is mostly that of NH₃ and two alkanes, which it binds too weakly or not at all. In rev-vdW-DF2, 7 differences between them of over 0.2 eV (0.61 on average) were 25% off, and 100% had the right sign. So rev-vdW-DF2 missed our pass mark (0.2 eV and 25%, with differences under 50% off and 85% right in sign). Trends between faces are barely tested. No measured case had a halogen, a precursor or a large ligand, or was on Mo or a compound. In all 26 whole reactions that were checked against tabulated enthalpies (of metal halides, carbonyls and RuO₄), all four methods put the way from the gaseous precursor to the film too far uphill, by a mean 1.6 to 1.9 eV a molecule (47% to 57% of the mean size). Their spread doesn't show this error, and how it's shared among the steps is unknown."], "members": [{"member": "Al₃Ta(110)", "rev-vdW-DF2": 0.56, "r²SCAN+rVV10": 0.65, "optB88-vdW": 0.6, "RPBE": 0.34}, {"member": "D0₂₃-ZrAl₃(110)", "rev-vdW-DF2": 0.12, "r²SCAN+rVV10": 0.16, "optB88-vdW": 0.18, "RPBE": -0.09}], "agreement": {"margin": 0.05, "all methods but RPBE": {"on_each_member's_sign": {"agree": 2, "disagree": 0}, "on_each_pair's_order": {"agree": 1, "disagree": 0}}, "all methods": {"on_each_member's_sign": {"agree": 1, "disagree": 1}, "on_each_pair's_order": {"agree": 1, "disagree": 0}}, "r²SCAN+rVV10 against rev-vdW-DF2": {"on_each_member's_sign": {"agree": 2, "disagree": 0}, "on_each_pair's_order": {"agree": 1, "disagree": 0}, "mean_difference": 0.065, "mean_absolute_difference_as_percent_of_the_mean_size": 19.1, "mean_absolute_difference_in_changes_between_members_as_percent_of_their_mean_size": 11.4}, "optB88-vdW against rev-vdW-DF2": {"on_each_member's_sign": {"agree": 2, "disagree": 0}, "on_each_pair's_order": {"agree": 1, "disagree": 0}, "mean_difference": 0.05, "mean_absolute_difference_as_percent_of_the_mean_size": 14.7, "mean_absolute_difference_in_changes_between_members_as_percent_of_their_mean_size": 4.5}, "RPBE against rev-vdW-DF2": {"on_each_member's_sign": {"agree": 1, "disagree": 1}, "on_each_pair's_order": {"agree": 1, "disagree": 0}, "mean_difference": -0.215, "mean_absolute_difference_as_percent_of_the_mean_size": 63.2, "mean_absolute_difference_in_changes_between_members_as_percent_of_their_mean_size": 2.3}}}, {"quantity": "the barrier, as the rise from the reactants to the highest of them, the top and the products, in eV", "methods_and_checks": ["Plane-wave PAW DFT. rev-vdW-DF2 made the structures and vibrations, from starts that learned potentials proposed, and r²SCAN+rVV10, optB88-vdW and RPBE are single points on those structures. optB88-vdW is close kin to rev-vdW-DF2, so their agreement shows little, and RPBE has no dispersion, so it binds large fragments too weakly. A star marks what is adsorbed. Each fragment is alone in its cell on a clean face, where a film that grows is crowded and rough. Energies are electronic, with no zero-point energy unless they say so. Against 15 barriers of small molecules on Ru, Rh, Ir and NiAl, derived from measurements (three are those of functionals that match molecular beams, one of them RPBE), the mean absolute error was 0.41 eV (46% of the mean size) in rev-vdW-DF2, 0.50 (55%) in r²SCAN+rVV10, 0.35 (39%) in optB88-vdW and 0.16 (18%) in RPBE. On average rev-vdW-DF2 put the 7 from the gas 0.56 eV (77%) too low, the 5 splittings on the surface 0.29 eV (31%) too low and the 3 recombinations 0.28 eV (22%) too high. In rev-vdW-DF2, 29 differences between them of over 0.2 eV (0.87 on average) were 58% off, and 86% had the right sign. So rev-vdW-DF2 missed our pass mark (0.2 eV and 25%, with differences under 50% off and 85% right in sign). RPBE met it. Trends between faces are barely tested. No measured case had a halogen, a precursor or a large ligand, or was on Mo or a silicide. In all 26 whole reactions that were checked against tabulated enthalpies (of metal halides, carbonyls and RuO₄), all four methods put the way from the gaseous precursor to the film too far uphill, by a mean 1.6 to 1.9 eV a molecule (47% to 57% of the mean size). Their spread doesn't show this error, and how it's shared among the steps is unknown."], "members": [{"member": "Al₃Ta(110)", "rev-vdW-DF2": 0.75, "r²SCAN+rVV10": 0.86, "optB88-vdW": 0.76, "RPBE": 0.62}, {"member": "D0₂₃-ZrAl₃(110)", "rev-vdW-DF2": 0.76, "r²SCAN+rVV10": 0.86, "optB88-vdW": 0.78, "RPBE": 0.63}], "agreement": {"margin": 0.05, "all methods but RPBE": {"on_each_member's_sign": {"agree": 2, "disagree": 0}, "on_each_pair's_order": {"agree": 0, "disagree": 0, "too_close_to_tell": 1}}, "all methods": {"on_each_member's_sign": {"agree": 2, "disagree": 0}, "on_each_pair's_order": {"agree": 0, "disagree": 0, "too_close_to_tell": 1}}, "r²SCAN+rVV10 against rev-vdW-DF2": {"on_each_member's_sign": {"agree": 2, "disagree": 0}, "on_each_pair's_order": {"agree": 0, "disagree": 0, "too_close_to_tell": 1}, "mean_difference": 0.105, "mean_absolute_difference_as_percent_of_the_mean_size": 13.9, "mean_absolute_difference_in_changes_between_members_as_percent_of_their_mean_size": null}, "optB88-vdW against rev-vdW-DF2": {"on_each_member's_sign": {"agree": 2, "disagree": 0}, "on_each_pair's_order": {"agree": 0, "disagree": 0, "too_close_to_tell": 1}, "mean_difference": 0.015, "mean_absolute_difference_as_percent_of_the_mean_size": 2.0, "mean_absolute_difference_in_changes_between_members_as_percent_of_their_mean_size": null}, "RPBE against rev-vdW-DF2": {"on_each_member's_sign": {"agree": 2, "disagree": 0}, "on_each_pair's_order": {"agree": 0, "disagree": 0, "too_close_to_tell": 1}, "mean_difference": -0.13, "mean_absolute_difference_as_percent_of_the_mean_size": 17.2, "mean_absolute_difference_in_changes_between_members_as_percent_of_their_mean_size": null}}}]}